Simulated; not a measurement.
{"formula": "YAlTeO6", "space_group": "P-31c", "property": "point defect", "of": {"defect": "Y on Al's site"}, "method": {"name": "r²SCAN supercell at one k-point, searched from several starting structures in PBEsol, corrected for its size, and set against HSE06's band edges", "program": "VASP 6.6.1, with our DFT code for the band edges and the permittivity, and pydefect 0.10.1 for the correction"}, "notes": ["Charges from +2 to −2 were calculated, in a supercell of 72 atoms whose images lie 9.8 Å apart. There, at one mean-value k-point, away from Γ, VASP relaxed 16 defect structures with PBEsol, and then, with r²SCAN, the best at each charge that the defect held. A relaxation stops, often at its first step in the second functional, once it is predicted to gain under 4 meV more in the first or 8 meV in the second, and that gain is counted. One that runs out of steps may have up to 50 meV left. The size correction (after Kumagai and Oba) uses a static permittivity of 11.0 to 12.0 by axis.", "An electron that might trap itself beside it wasn't sought. This Y has its usual valence at a charge of 0, so at −2 the last electrons may be trapped on the host's atoms beside it. Only the nearest neighbours are listed, so longer bonds may be left out.", "The remaining notes are on the crystal's structure and ground state.", "The gap in r²SCAN is typically 20 to 30% too narrow, by our tests."], "caution": "Some of these results are doubtful; see the notes after them.", "structure": {"cell": {"a": 5.017, "c": 9.79}, "sites": [["Y", "2b", 0, 0, 0], ["Al", "2c", "1/3", "2/3", 0.25], ["Te", "2d", "2/3", "1/3", 0.25], ["O", "12i", 0.002, 0.3666, 0.1421]], "relaxed_in": "r²SCAN", "starting_structure": "a calculated one from the Alexandria database"}, "values": {"stable_charges": null, "transition_levels": null, "formation_energy_with_fermi_level_at_valence_band_top_eV": null, "formation_energy_with_fermi_level_in_mid_gap_eV": null}, "ground_state": {"method": "r²SCAN", "program": "our DFT code", "energy_above_hull_meV_per_atom": 0, "magnetic_order": "none"}, "notes_on_the_results": {"notes": ["The band edges are HSE06's, by our DFT code, 5.6 eV apart. Aligned by the mean electrostatic potential, HSE06's valence-band top lies 0.85 eV below r²SCAN's, and its conduction-band bottom 0.34 eV above r²SCAN's, whose gap is 4.44 eV with the supercell's settings. These values leave out spin–orbit coupling, which hardly changes the ground state's gap. Unless it is said below, a deep level stays put while those edges move, so its depth changes by that edge's shift.", "The defect's levels aren't settled, since at a charge of −2 a run didn't finish or didn't settle.", "The study goes on without counting those runs of the defect, so none of the numbers below is settled. As the Fermi level rises through the gap, the defect's charge goes from +1 to 0, then −2. (+1/0) lies 1.16 eV above the valence-band top and 4.47 eV below the conduction-band bottom: its hole traps itself on a pair of O that were 2.66 Å apart. That comes from the closed shell's own orbital, counted from the band edge, which avoids the self-interaction that spreads such a carrier. This level moves with that edge, so HSE06's shift is no part of its depth. This study doesn't try the perfect crystal, which may trap a hole as deeply by itself. (0/−2) lies 4.70 eV above the valence-band top and 0.94 eV below the conduction-band bottom. It takes more than one electron at once (negative U), and there the charge −1 lies 0.39 eV higher.", "At a charge of 0, it has 6 O at 2.17 Å, where Al had 6 O at 1.91 Å. At a charge of −2, it has 6 O at 2.15 to 2.24 Å, where Al had 6 O at 1.91 Å, and lies 0.3 Å off the site. At a charge of +1 the defect has the trapped hole. It is shared by two O, which close from 2.66 to 2.34 Å and hold 43% of its orbital each.", "Formation energy, not settled: 2.40 eV with the Fermi level in mid-gap (1.24 eV at the valence-band top and 0.51 eV at the conduction-band bottom), under the conditions of growth that favour the defect most, with chemical potentials, counted from the elements at 0 K, of −8.70 eV for Y and −6.96 eV for Al, in equilibrium with solid Y₂TeO₆ from the Materials Project. Under the conditions that favour it least, it costs 0.21 eV more.", "At a charge of −2 the defect can capture a hole from the valence-band top, which frees 4.31 eV. Its luminescence isn't settled, since its levels aren't, so these numbers are only for information. The atoms then move, by 3.8 amu^½ Å in mass-weighted distance, and give 0.98 eV to phonons, so the emission peaks at 3.32 eV. Of that relaxation, 0.08 eV is the correction for the cell's size, mostly for the ions' polarisation beyond it. The motion and its forces are only those within the cell. By the forces that set off that motion, the phonons' mean energy is 67 meV, and so the Huang–Rhys factor is 15. That makes the band 0.60 eV wide at half its height in the cold, and 0.65 eV at 300 K. The two states' parabolas cross 2.8 eV up, which is the classical barrier to capture without light. Any error in HSE06's gap passes into these energies. This capture is at the level (−1/−2), 4.31 eV above the valence-band top and 1.33 eV below the conduction-band bottom. That isn't among the levels above, since the state at a charge of −1 misses being stable by 0.39 eV where it comes nearest. In that state, with one unpaired electron and 64% of the atoms' spin on one Te and three O, it has 6 O at 2.14 to 2.23 Å, where Al had 6 O at 1.91 Å, and lies 0.3 Å off the site.", "At a charge of −2 at least one starting structure didn't settle, or rearranged the whole cell, and is left out."], "on_the_method": {"known_error": "This sort of defect wasn't checked systematically, but donors' levels deeper than 0.1 eV were 0.4 eV from measured ones on average, and anion vacancies' 0.6 eV; formation energies were 0.5 eV off for Schottky and Frenkel pairs, nearly all in halides, and a like calculation of neutral oxygen vacancies was 0.8 eV off."}}, "run_times": {"this_property": ["Our DFT code, r²SCAN single point (18 atoms, 48 k-points): 6 s on 4 vCPUs (Intel Xeon 6975P-C).", "Our DFT code, HSE06 single point with band energies (18 atoms, 32 k-points, bands at 1 k-point): 27 s on 16 vCPUs (AMD EPYC).", "Our DFT code, r²SCAN single point with band energies (18 atoms, 108 k-points, bands at 4 k-points): 12 s on 4 vCPUs (Intel Xeon 6975P-C).", "Our DFT code, r²SCAN DFPT Γ-point phonons, permittivity and Born charges with their ground state (18 atoms, 48 k-points, further k-points of its own for the field's response): 51 s on 4 vCPUs (AMD EPYC 9R45).", "pydefect, finite-size charge corrections, 19 runs: 2 to 4 s each on 4 vCPUs, summing to 48 s.", "Its runs, timed or not, include those on the perfect crystal, and any on an element, but not those behind its hull of competing phases."]}}